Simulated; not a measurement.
{"formula": "CsHSO4", "space_group": "P2_1/c", "property": "dielectric response", "method": {"name": "r²SCAN perturbation theory, at 0 K", "program": "dft"}, "notes": ["Harmonic stretches of bonds to H lie several per cent above the real ones.", "Any group that turns in the real crystal, and would add to the static permittivity, is held here in one orientation.", "The indices and the reflectance, at normal incidence, hold well below the gap and above the vibrations, and the polarisability is by Clausius and Mossotti's relation. A single permittivity is a mean over directions, and the single index and the reflectance follow from the mean electronic permittivity. The principal indices are listed lowest first, and the birefringence is their spread.", "Tensors have x along a and y in the plane of a and b, and a Born tensor is that of the atom at its site's listed position, with a row for each direction of the field. An element's sites are numbered in the structure's order.", "The listed frequencies are harmonic, at Γ and transverse, with each degenerate set given once. Stability away from Γ wasn't calculated.", "The remaining notes are on the crystal's structure and ground state.", "The gap in r²SCAN is typically 20 to 30% too narrow, by our tests."], "values": {"static_permittivity": 5.51, "electronic_permittivity": 2.27, "ionic_permittivity": 3.23, "refractive_index": 1.51, "principal_refractive_indices": [1.487, 1.505, 1.529], "birefringence": 0.041, "reflectance_below_the_gap": 0.041, "electronic_polarisability_Å3_per_formula_unit": 8.18, "static_permittivity_tensor": [[5.14, 0, -0.45], [0, 5.49, 0], [-0.45, 0, 5.89]], "electronic_permittivity_tensor": [[2.27, 0, -0.06], [0, 2.27, 0], [-0.06, 0, 2.28]], "born_charges_e": [{"site": "Cs", "mean": 1.37, "tensor": [[1.41, -0.01, 0.01], [-0.05, 1.39, 0.02], [0.01, -0.02, 1.29]]}, {"site": "H", "mean": 0.78, "tensor": [[0.51, 0.33, -0.36], [0.32, 0.75, -0.43], [-0.54, -0.66, 1.07]]}, {"site": "S", "mean": 3.31, "tensor": [[3.3, -0.15, -0.31], [0.13, 3.24, -0.14], [-0.2, 0.16, 3.38]]}, {"site": "O1", "mean": -1.3, "tensor": [[-1.39, 0.45, -0.24], [0.36, -1.41, 0.32], [-0.25, 0.32, -1.11]]}, {"site": "O2", "mean": -1.32, "tensor": [[-1.16, 0.34, 0.33], [0.38, -1.63, -0.46], [0.3, -0.35, -1.18]]}, {"site": "O3", "mean": -1.47, "tensor": [[-1.56, 0.14, 0.73], [0.08, -1.1, -0.03], [0.82, -0.04, -1.74]]}, {"site": "O4", "mean": -1.36, "tensor": [[-1.12, -0.06, -0.16], [-0.11, -1.24, -0.61], [-0.14, -0.8, -1.71]]}], "infrared_active_frequencies_cm-1": [47, 54, 59, 67, 69, 78, 81, 91, 92, 97, 105, 116, 121, 189, 197, 407, 416, 428, 458, 562, 565, 576, 580, 591, 594, 835, 843, 870, 884, 1021, 1058, 1175, 1183, 1242, 1253, 1318, 1334, 2934, 3013], "permittivity_that_each_adds": [0.08, 0.04, 0.06, 0.22, 0.14, 0.67, 0.12, 0.2, 0.66, 0.14, 0.05, 0.08, 0.01, 0.27, 0.03, 0.01, 0.0, 0.01, 0.0, 0.05, 0.0, 0.0, 0.01, 0.03, 0.01, 0.01, 0.05, 0.02, 0.01, 0.06, 0.01, 0.07, 0.0, 0.05, 0.02, 0.0, 0.02, 0.04, 0.01], "other_optical_frequencies_cm-1": [41, 43, 45, 46, 51, 53, 62, 63, 68, 80, 88, 93, 96, 104, 115, 116, 186, 197, 408, 413, 425, 459, 566, 569, 578, 580, 594, 594, 839, 840, 873, 883, 1019, 1066, 1182, 1186, 1232, 1259, 1317, 1345, 2930, 3013], "highest_polar_longitudinal_frequency_cm-1": 3038}, "structure": {"cell": {"a": 7.783, "b": 8.172, "c": 7.732, "beta": 110.61}, "sites": [["Cs", "4e", 0.2147, 0.1292, 0.2088], ["H", "4e", 0.3701, 0.7049, 0.9529], ["S", "4e", 0.2479, 0.6316, 0.2216], ["O", "4e", 0.1025, 0.7507, 0.142], ["O", "4e", 0.1951, 0.0014, 0.8167], ["O", "4e", 0.3323, 0.5729, 0.0901], ["O", "4e", 0.4134, 0.727, 0.368]], "relaxed_in": "r²SCAN", "starting_structure": "a measured one from the Crystallography Open Database"}, "ground_state": {"method": "r²SCAN", "program": "dft", "energy_above_hull_meV_per_atom": 0, "magnetic_order": "none"}, "notes_on_the_results": {"notes": ["Of the 3.23 that the ions add to the mean permittivity, 0.67 comes from the vibration at 78 cm⁻¹ (kinetic energy 45% O, 37% Cs and 18% S), 0.66 from that at 92 cm⁻¹ (46% O, 38% Cs and 16% S) and 0.27 from that at 189 cm⁻¹ (90% O). The lowest vibration that adds 0.1 or more is at 67 cm⁻¹ (51% O, 37% Cs and 12% S), and adds 0.22. The polar vibrations' mean frequency, weighted by what each adds and taken over inverse squares, is 92 cm⁻¹. That leaves out those under 54 cm⁻¹, which together add only 0.08.", "The lowest optical vibration's kinetic energy is 72% Cs and 18% O, and the highest one's 93% H.", "The structure's symmetry forbids piezoelectricity."], "on_the_method": {"known_error": "In our tests against measurements, in r²SCAN, electronic permittivities of main-group and closed-shell compounds were typically 4% too high (65 crystals), and static ones under 20 were 4% off (85, mostly measured at room temperature), but no tested crystal was molecular or hydrogen-bonded."}}, "run_times": {"this_property": ["r²SCAN DFPT Γ-point phonons, permittivity and Born charges with their ground state (28 atoms, 3×3×3 k-mesh, further k-points of its own for the field's response): 63 s on 16 vCPUs (AMD EPYC)."]}}